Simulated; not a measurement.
{"formula": "CoNiRh4Ga2", "space_group": "P4/mmm", "property": "magnetic ground state among collinear orders", "method": {"name": "r²SCAN", "program": "dft", "known_error": "On metals of V to Ni other than oxides and halides in our tests, it told rightly whether a magnet has a net moment or is an antiferromagnet in 82 of 96, made strong magnets' net moments 14% too large on average, and gave moments to 13 of 22 that have no magnetic order. Its competing phases and elements may have used any of our builds. Put on one zero, their energies agreed within 0.13 meV per atom in nine of ten, but about one magnetic run in fifty ended in another state."}, "notes": ["The moments are spins alone, and a site's is that within a sphere whose radius is about 0.4 of its atom's shortest bond.", "A label such as Ga2 counts that element's sites, in the structure's order.", "Moments that are too large can reverse the polarisation's sign, as they do in iron.", "r²SCAN puts the magnetic metals Cr, Fe and Co too low in energy beside many of their compounds, so one that has been made can seem unstable, most of all where that element is among its competing phases.", "In our tests r²SCAN made most magnetic metals' net moments too large, a few by over half. A weak moment can be several times too large, and even a large one may not be real."], "caution": "Some of these results are doubtful; see the notes after them.", "structure": {"cell": {"a": 4.199, "c": 5.928}, "sites": [["Co", "1a", 0, 0, 0], ["Ni", "1d", 0.5, 0.5, 0.5], ["Rh", "4i", 0, 0.5, 0.2528], ["Ga", "1b", 0, 0, 0.5], ["Ga", "1c", 0.5, 0.5, 0]], "relaxed_in": "r²SCAN", "starting_structure": "a calculated one from the Open Quantum Materials Database"}, "values": {"magnetic_order": "ferromagnetic", "kind_of_order_is_decided_in_this_method": true, "net_moment_μB_per_formula_unit": 4.98, "magnetisation_T": 0.56, "site_moments_μB": {"Co": 2.08, "Ni": 1.17, "Rh": 0.52, "Ga2": -0.03}, "spin_polarisation_at_fermi_level_percent": -57, "list_of_orders": [{"order": "parallel spins", "energy_meV_per_magnetic_atom": 0}, {"order": "spins opposed in half of the Co–Ni pairs at 4.20 Å, none of the Co–Co pairs at 4.20 Å and none of the Ni–Ni pairs at 4.20 Å", "energy_meV_per_magnetic_atom": 105}, {"order": "spins opposed in half of the Co–Ni pairs at 4.20 Å, all of the Co–Co pairs at 4.20 Å and none of the Ni–Ni pairs at 4.20 Å", "energy_meV_per_magnetic_atom": 107}, {"order": "Co opposed to Ni (spins opposed in all of the Co–Ni pairs at 4.20 Å, none of the Co–Co pairs at 4.20 Å and none of the Ni–Ni pairs at 4.20 Å)", "energy_meV_per_magnetic_atom": 118}]}, "ground_state": {"method": "r²SCAN", "program": "dft", "energy_above_hull_meV_per_atom": 12}, "notes_on_the_results": {"notes": ["By their coarse meshes of k-points, the list's energies can be several meV off.", "The polarisation is averaged over about 0.1 eV, and is negative since it favours the minority spin.", "This is the lowest state found from 11 collinear starts. The list's distances and energies, per Co or Ni atom, are from rougher runs with fewer k-points, on the structure relaxed from parallel spins. With the two compared states relaxed and with the full k-points, the best other state lies 107 meV per Co or Ni atom higher. The list leaves out further states, from +110 up."]}}